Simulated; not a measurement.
{"material": "amorphous Al₀.₈Ca₀.₂O₁.₄ on 4H-SiC", "family": "amorphous insulators on GaN and silicon carbide", "design": {"channel": "4H-SiC", "host": "Al", "guest": "Ca", "share": 0.2, "nitrogen": 0}, "what": "one periodic stack of amorphous Al₀.₈Ca₀.₂O₁.₄ and 4H-SiC(0001), with two interfaces", "formula": "Al36Ca9C120H24O75Si120", "method": "Quenched from the melt with the learned potential PET-MAD, and partly relaxed in r²SCAN with the channel's inner planes held. The barriers use this stack's line-up, HSE06 edges for the channel, and dielectric-dependent PBE0 edges for the vibrating glass. The channel is two mirrored halves, whose backs are capped with hydrogen and face each other across a gap.", "check_against_measurements": {"summary": "Barriers for holes were compared with 18 photoemission values from three groups, mostly of simple oxides on GaN. A change of insulator within one group's values was 0.63 eV off, against 1.03 eV for predicting no change, but among the metal oxides alone it was hardly better than predicting no change. Barriers for electrons failed the same check (1.6 eV off, no better than no change), and oxynitrides, the interface's own dipole and the other properties are unchecked.", "properties": {"barrier for holes": {"bar": "missed, with an error in a change of 0.63 eV, where 0.5 was allowed and predicting no change gives 1.03", "least_change_taken_as_resolved": "0.65 eV"}}, "failed": {"barrier for electrons": "an error in a change of 1.63 eV, against a bar of 0.50 and 1.60 for predicting no change"}}, "known_limit": "Against 12 measured cases on GaN and SiC, ten of this method's conduction edges were within about 0.8 eV, as often high as low. MgO's was about 3 eV too low, and that of an oxide of Al and Ti 1.5 eV too high. So a change in the barrier for electrons between insulators was no better than predicting none.", "caveats": ["By our own rule, a cell is partly crystallised if its cations' strongest Bragg peak is over half a perfect crystal's. Glassy ones have 0.15 to 0.4 of it, and some lie between.", "The hybrid's gaps of these glasses can miss those of real films by about 2 eV either way. Silica's is 9.9 eV against a measured 8.9 (Afanas'ev and Stesmans, 2000), and MgO's barriers on GaN are 2.3 eV for holes and 0.1 for electrons, against a measured 1.2 and 2.8 (Supardan and colleagues, 2019)."], "against_photoemission": "This very pair wasn't compared. In the check's Al₂O₃ on 4H-SiC, the insulator's conduction edge over the channel's valence edge is 0.82 eV below one group's measured value, and the barrier for holes is 0.71 eV above one group's measured value. This design may miss by another amount.", "quench_ps": 13.8, "partly_crystallised": false, "strongest_bragg_peak_of_the_cations": 0.214, "barriers_ev": {"electrons": 1.395, "holes": 2.451}, "r2scan_gap_at_one_k_point_ev": 2.292, "largest_force_left_ev_angstrom": 0.051, "structure_from_learned_potential": {"lattice_angstrom": [[9.228, 5.328, 0.0], [-9.228, 5.328, 0.0], [0.0, 0.0, 45.055]], "sites_fractional": [["Si", 0.0057, 0.5002, 0.6076], ["Si", 0.1723, 0.8315, 0.6071], ["Si", 0.0021, 0.9958, 0.6082], ["Si", 0.1636, 0.3255, 0.6101], ["Si", 0.3403, 0.6641, 0.6101], ["Si", 0.3296, 0.1619, 0.61], ["Si", 0.5027, 0.4978, 0.6076], ["Si", 0.6662, 0.8325, 0.6086], ["Si", 0.5011, 0.0045, 0.6097], ["Si", 0.6721, 0.3357, 0.606], ["Si", 0.8351, 0.6638, 0.6048], ["Si", 0.8339, 0.1704, 0.6083], ["C", 0.1736, 0.665, 0.5949], ["C", 0.3344, 0.0006, 0.5943], ["C", 0.1657, 0.1633, 0.5947], ["C", 0.3331, 0.4947, 0.5958], ["C", 0.501, 0.8342, 0.5952], ["C", 0.5, 0.33, 0.5953], ["C", 0.6674, 0.6663, 0.5937], ["C", 0.835, 0.0005, 0.5962], ["C", 0.6682, 0.1673, 0.5939], ["C", 0.8387, 0.5001, 0.5925], ["C", 0.0027, 0.8317, 0.5936], ["C", 0.0027, 0.3322, 0.5943], ["Si", 0.1684, 0.6664, 0.5525], ["Si", 0.3336, 0.0004, 0.5525], ["Si", 0.1664, 0.1661, 0.5526], ["Si", 0.3327, 0.4989, 0.5529], ["Si", 0.4996, 0.8334, 0.5529], ["Si", 0.4993, 0.3323, 0.5525], ["Si", 0.6662, 0.6667, 0.5518], ["Si", 0.8336, 0.0003, 0.5528], ["Si", 0.6667, 0.1665, 0.5521], ["Si", 0.8345, 0.4998, 0.5513], ["Si", 0.0008, 0.8336, 0.5518], ["Si", 0.0006, 0.333, 0.5524], ["C", 0.1667, 0.5, 0.5385], ["C", 0.3333, 0.8333, 0.5385], ["C", 0.1667, 1.0, 0.5385], ["C", 0.3333, 0.3333, 0.5385], ["C", 0.5, 0.6667, 0.5385], ["C", 0.5, 0.1667, 0.5385], ["C", 0.6667, 0.5, 0.5385], ["C", 0.8333, 0.8333, 0.5385], ["C", 0.6667, 1.0, 0.5385], ["C", 0.8333, 0.3333, 0.5385], ["C", 0.0, 0.6667, 0.5385], ["C", 0.0, 0.1667, 0.5385], ["Si", 0.1667, 0.5, 0.4965], ["Si", 0.3333, 0.8333, 0.4965], ["Si", 0.1667, 1.0, 0.4965], ["Si", 0.3333, 0.3333, 0.4965], ["Si", 0.5, 0.6667, 0.4965], ["Si", 0.5, 0.1667, 0.4965], ["Si", 0.6667, 0.5, 0.4965], ["Si", 0.8333, 0.8333, 0.4965], ["Si", 0.6667, 1.0, 0.4965], ["Si", 0.8333, 0.3333, 0.4965], ["Si", 0.0, 0.6667, 0.4965], ["Si", 0.0, 0.1667, 0.4965], ["C", 0.1667, 0.6667, 0.4825], ["C", 0.3333, 0.0, 0.4825], ["C", 0.1667, 0.1667, 0.4825], ["C", 0.3333, 0.5, 0.4825], ["C", 0.5, 0.8333, 0.4825], ["C", 0.5, 0.3333, 0.4825], ["C", 0.6667, 0.6667, 0.4825], ["C", 0.8333, 0.0, 0.4825], ["C", 0.6667, 0.1667, 0.4825], ["C", 0.8333, 0.5, 0.4825], ["C", 0.0, 0.8333, 0.4825], ["C", 0.0, 0.3333, 0.4825], ["Si", 0.1667, 0.6667, 0.4406], ["Si", 0.3333, 0.0, 0.4406], ["Si", 0.1667, 0.1667, 0.4406], ["Si", 0.3333, 0.5, 0.4406], ["Si", 0.5, 0.8333, 0.4406], ["Si", 0.5, 0.3333, 0.4406], ["Si", 0.6667, 0.6667, 0.4406], ["Si", 0.8333, 0.0, 0.4406], ["Si", 0.6667, 0.1667, 0.4406], ["Si", 0.8333, 0.5, 0.4406], ["Si", 0.0, 0.8333, 0.4406], ["Si", 0.0, 0.3333, 0.4406], ["C", 1.0, 0.5, 0.4267], ["C", 0.1667, 0.8333, 0.4267], ["C", 0.0, 0.0, 0.4267], ["C", 0.1667, 0.3333, 0.4267], ["C", 0.3333, 0.6667, 0.4267], ["C", 0.3333, 0.1667, 0.4267], ["C", 0.5, 0.5, 0.4267], ["C", 0.6667, 0.8333, 0.4267], ["C", 0.5, 1.0, 0.4267], ["C", 0.6667, 0.3333, 0.4267], ["C", 0.8333, 0.6667, 0.4267], ["C", 0.8333, 0.1667, 0.4267], ["Si", 1.0, 0.5, 0.3847], ["Si", 0.1667, 0.8333, 0.3847], ["Si", 0.0, 0.0, 0.3847], ["Si", 0.1667, 0.3333, 0.3847], ["Si", 0.3333, 0.6667, 0.3847], ["Si", 0.3333, 0.1667, 0.3847], ["Si", 0.5, 0.5, 0.3847], ["Si", 0.6667, 0.8333, 0.3847], ["Si", 0.5, 1.0, 0.3847], ["Si", 0.6667, 0.3333, 0.3847], ["Si", 0.8333, 0.6667, 0.3847], ["Si", 0.8333, 0.1667, 0.3847], ["C", 0.1667, 0.6667, 0.3707], ["C", 0.3333, 0.0, 0.3707], ["C", 0.1667, 0.1667, 0.3707], ["C", 0.3333, 0.5, 0.3707], ["C", 0.5, 0.8333, 0.3707], ["C", 0.5, 0.3333, 0.3707], ["C", 0.6667, 0.6667, 0.3707], ["C", 0.8333, 0.0, 0.3707], ["C", 0.6667, 0.1667, 0.3707], ["C", 0.8333, 0.5, 0.3707], ["C", 0.0, 0.8333, 0.3707], ["C", 0.0, 0.3333, 0.3707], ["H", 0.1667, 0.6667, 0.347], ["H", 0.3333, 0.0, 0.347], ["H", 0.1667, 0.1667, 0.347], ["H", 0.3333, 0.5, 0.347], ["H", 0.5, 0.8333, 0.347], ["H", 0.5, 0.3333, 0.347], ["H", 0.6667, 0.6667, 0.347], ["H", 0.8333, 0.0, 0.347], ["H", 0.6667, 0.1667, 0.347], ["H", 0.8333, 0.5, 0.347], ["H", 0.0, 0.8333, 0.347], ["H", 0.0, 0.3333, 0.347], ["Si", 0.9956, 0.5019, 0.9994], ["Si", 0.1691, 0.8388, 0.9976], ["Si", 0.0026, 0.0038, 0.9984], ["Si", 0.1608, 0.3362, 0.0004], ["Si", 0.3388, 0.6712, 0.9976], ["Si", 0.333, 0.1796, 0.9998], ["Si", 0.5012, 0.5045, 0.0017], ["Si", 0.6678, 0.8411, 0.9988], ["Si", 0.4993, 0.0061, 0.0017], ["Si", 0.6637, 0.3349, 0.0011], ["Si", 0.8331, 0.6658, 0.9987], ["Si", 0.8312, 0.1708, 0.0006], ["C", 0.1681, 0.6694, 0.0113], ["C", 0.3316, 0.0066, 0.0131], ["C", 0.1637, 0.1708, 0.0142], ["C", 0.3315, 0.5025, 0.0137], ["C", 0.5005, 0.838, 0.0136], ["C", 0.5017, 0.3389, 0.015], ["C", 0.6689, 0.6736, 0.013], ["C", 0.8343, 0.0042, 0.0127], ["C", 0.6657, 0.1696, 0.0148], ["C", 0.8315, 0.5009, 0.0144], ["C", 0.0006, 0.8346, 0.0122], ["C", 0.9968, 0.3368, 0.014], ["Si", 0.1671, 0.6672, 0.0548], ["Si", 0.3323, 0.0009, 0.0555], ["Si", 0.166, 0.1672, 0.0558], ["Si", 0.3327, 0.5004, 0.0558], ["Si", 0.5, 0.8336, 0.0557], ["Si", 0.5003, 0.3342, 0.0564], ["Si", 0.6675, 0.6683, 0.0555], ["Si", 0.8335, 0.0004, 0.0554], ["Si", 0.6666, 0.1672, 0.0564], ["Si", 0.8331, 0.5003, 0.056], ["Si", 0.0004, 0.8335, 0.0549], ["Si", 0.9995, 0.3339, 0.056], ["C", 0.1667, 0.5, 0.0697], ["C", 0.3333, 0.8333, 0.0697], ["C", 0.1667, 1.0, 0.0697], ["C", 0.3333, 0.3333, 0.0697], ["C", 0.5, 0.6667, 0.0697], ["C", 0.5, 0.1667, 0.0697], ["C", 0.6667, 0.5, 0.0697], ["C", 0.8333, 0.8333, 0.0697], ["C", 0.6667, 1.0, 0.0697], ["C", 0.8333, 0.3333, 0.0697], ["C", 0.0, 0.6667, 0.0697], ["C", 0.0, 0.1667, 0.0697], ["Si", 0.1667, 0.5, 0.1118], ["Si", 0.3333, 0.8333, 0.1118], ["Si", 0.1667, 1.0, 0.1118], ["Si", 0.3333, 0.3333, 0.1118], ["Si", 0.5, 0.6667, 0.1118], ["Si", 0.5, 0.1667, 0.1118], ["Si", 0.6667, 0.5, 0.1118], ["Si", 0.8333, 0.8333, 0.1118], ["Si", 0.6667, 1.0, 0.1118], ["Si", 0.8333, 0.3333, 0.1118], ["Si", 0.0, 0.6667, 0.1118], ["Si", 0.0, 0.1667, 0.1118], ["C", 0.1667, 0.6667, 0.1258], ["C", 0.3333, 0.0, 0.1258], ["C", 0.1667, 0.1667, 0.1258], ["C", 0.3333, 0.5, 0.1258], ["C", 0.5, 0.8333, 0.1258], ["C", 0.5, 0.3333, 0.1258], ["C", 0.6667, 0.6667, 0.1258], ["C", 0.8333, 0.0, 0.1258], ["C", 0.6667, 0.1667, 0.1258], ["C", 0.8333, 0.5, 0.1258], ["C", 0.0, 0.8333, 0.1258], ["C", 0.0, 0.3333, 0.1258], ["Si", 0.1667, 0.6667, 0.1677], ["Si", 0.3333, 0.0, 0.1677], ["Si", 0.1667, 0.1667, 0.1677], ["Si", 0.3333, 0.5, 0.1677], ["Si", 0.5, 0.8333, 0.1677], ["Si", 0.5, 0.3333, 0.1677], ["Si", 0.6667, 0.6667, 0.1677], ["Si", 0.8333, 0.0, 0.1677], ["Si", 0.6667, 0.1667, 0.1677], ["Si", 0.8333, 0.5, 0.1677], ["Si", 0.0, 0.8333, 0.1677], ["Si", 0.0, 0.3333, 0.1677], ["C", 1.0, 0.5, 0.1815], ["C", 0.1667, 0.8333, 0.1815], ["C", 0.0, 0.0, 0.1815], ["C", 0.1667, 0.3333, 0.1815], ["C", 0.3333, 0.6667, 0.1815], ["C", 0.3333, 0.1667, 0.1815], ["C", 0.5, 0.5, 0.1815], ["C", 0.6667, 0.8333, 0.1815], ["C", 0.5, 1.0, 0.1815], ["C", 0.6667, 0.3333, 0.1815], ["C", 0.8333, 0.6667, 0.1815], ["C", 0.8333, 0.1667, 0.1815], ["Si", 1.0, 0.5, 0.2235], ["Si", 0.1667, 0.8333, 0.2235], ["Si", 0.0, 0.0, 0.2235], ["Si", 0.1667, 0.3333, 0.2235], ["Si", 0.3333, 0.6667, 0.2235], ["Si", 0.3333, 0.1667, 0.2235], ["Si", 0.5, 0.5, 0.2235], ["Si", 0.6667, 0.8333, 0.2235], ["Si", 0.5, 1.0, 0.2235], ["Si", 0.6667, 0.3333, 0.2235], ["Si", 0.8333, 0.6667, 0.2235], ["Si", 0.8333, 0.1667, 0.2235], ["C", 0.1667, 0.6667, 0.2375], ["C", 0.3333, 0.0, 0.2375], ["C", 0.1667, 0.1667, 0.2375], ["C", 0.3333, 0.5, 0.2375], ["C", 0.5, 0.8333, 0.2375], ["C", 0.5, 0.3333, 0.2375], ["C", 0.6667, 0.6667, 0.2375], ["C", 0.8333, 0.0, 0.2375], ["C", 0.6667, 0.1667, 0.2375], ["C", 0.8333, 0.5, 0.2375], ["C", 0.0, 0.8333, 0.2375], ["C", 0.0, 0.3333, 0.2375], ["H", 0.1667, 0.6667, 0.2613], ["H", 0.3333, 0.0, 0.2613], ["H", 0.1667, 0.1667, 0.2613], ["H", 0.3333, 0.5, 0.2613], ["H", 0.5, 0.8333, 0.2613], ["H", 0.5, 0.3333, 0.2613], ["H", 0.6667, 0.6667, 0.2613], ["H", 0.8333, 0.0, 0.2613], ["H", 0.6667, 0.1667, 0.2613], ["H", 0.8333, 0.5, 0.2613], ["H", 0.0, 0.8333, 0.2613], ["H", 0.0, 0.3333, 0.2613], ["Al", 0.8682, 0.3295, 0.7987], ["Al", 0.4337, 0.7518, 0.8416], ["Al", 0.6266, 0.6474, 0.8033], ["O", 0.3378, 0.2174, 0.9651], ["O", 0.0093, 0.0059, 0.9629], ["Al", 0.122, 0.8448, 0.7234], ["Ca", 0.3473, 0.8477, 0.7779], ["O", 0.8947, 0.0842, 0.9172], ["Al", 0.9395, 0.0047, 0.7357], ["O", 0.2997, 0.0167, 0.8648], ["O", 0.5689, 0.7389, 0.8253], ["O", 0.9876, 0.2608, 0.7912], ["O", 0.0842, 0.1272, 0.7594], ["O", 0.2642, 0.32, 0.8074], ["Ca", 0.9412, 0.6468, 0.7751], ["O", 0.8286, 0.6378, 0.9631], ["O", 0.4523, 0.6675, 0.7014], ["O", 0.6824, 0.6521, 0.6867], ["O", 0.3097, 0.2921, 0.6964], ["O", 0.848, 0.1196, 0.7371], ["O", 0.0875, 0.8018, 0.8222], ["Al", 0.5129, 0.6613, 0.9431], ["O", 0.6522, 0.3986, 0.6936], ["O", 0.502, 0.9437, 0.8532], ["O", 0.5061, 0.0233, 0.9648], ["O", 0.8299, 0.189, 0.6449], ["O", 0.3106, 0.1599, 0.646], ["O", 0.2742, 0.9621, 0.7035], ["O", 0.8068, 0.5672, 0.9077], ["Ca", 0.3722, 0.8528, 0.677], ["O", 0.9493, 0.4932, 0.8193], ["Al", 0.8426, 0.349, 0.6613], ["Al", 0.2141, 0.2498, 0.7315], ["O", 0.6978, 0.3637, 0.6425], ["Ca", 0.5252, 0.4854, 0.7245], ["O", 0.3919, 0.5089, 0.9195], ["Al", 0.1061, 0.6494, 0.833], ["Al", 0.8272, 0.7228, 0.717], ["O", 0.154, 0.7436, 0.749], ["Al", 0.8065, 0.4817, 0.943], ["O", 0.6054, 0.9657, 0.7006], ["Al", 0.3167, 0.3542, 0.9455], ["O", 0.2169, 0.231, 0.9173], ["O", 0.1497, 0.3021, 0.6468], ["Al", 0.7212, 0.9423, 0.9242], ["O", 0.5561, 0.4502, 0.8134], ["Al", 0.77, 0.3913, 0.7248], ["O", 0.1904, 0.8484, 0.9609], ["O", 0.7605, 0.85, 0.7235], ["O", 0.0424, 0.0921, 0.7004], ["Al", 0.5248, 0.371, 0.8491], ["O", 0.3868, 0.0459, 0.8082], ["O", 0.4938, 0.5079, 0.9652], ["Al", 0.9366, 0.836, 0.8301], ["Al", 0.0478, 0.0753, 0.9269], ["Al", 0.0991, 0.1802, 0.798], ["O", 0.3695, 0.6826, 0.9616], ["Al", 0.2166, 0.6134, 0.8946], ["O", 0.5515, 0.903, 0.7544], ["Al", 0.6633, 0.1693, 0.942], ["O", 0.6629, 0.326, 0.9639], ["O", 0.7789, 0.5615, 0.7372], ["O", 0.8732, 0.7751, 0.8656], ["O", 0.5801, 0.5322, 0.8709], ["O", 0.9713, 0.4837, 0.9626], ["Al", 0.6593, 0.0706, 0.7352], ["Al", 0.5339, 0.667, 0.6662], ["Al", 0.3974, 0.4769, 0.8819], ["O", 0.0016, 0.4895, 0.644], ["O", 0.659, 0.8405, 0.9615], ["Al", 0.4344, 0.979, 0.8867], ["O", 0.5257, 0.5119, 0.6446], ["Ca", 0.1564, 0.4635, 0.6856], ["O", 0.0744, 0.0274, 0.8214], ["O", 0.8947, 0.3778, 0.698], ["O", 0.0891, 0.6309, 0.8714], ["Al", 0.3513, 0.9294, 0.9406], ["O", 0.6542, 0.7567, 0.9115], ["O", 0.9789, 0.8588, 0.7415], ["O", 0.3734, 0.3024, 0.7524], ["O", 0.8855, 0.3904, 0.7595], ["O", 0.7057, 0.1847, 0.8085], ["O", 0.9805, 0.7539, 0.6938], ["Ca", 0.4603, 0.1742, 0.6907], ["O", 0.0914, 0.4517, 0.9108], ["Al", 0.6839, 0.5146, 0.6639], ["O", 0.5989, 0.2593, 0.8551], ["Al", 0.2279, 0.9911, 0.8287], ["O", 0.8236, 0.1832, 0.9638], ["Al", 0.4147, 0.3997, 0.7856], ["O", 0.0977, 0.981, 0.9026], ["O", 0.2801, 0.7082, 0.8196], ["Al", 0.9795, 0.3405, 0.9395], ["Ca", 0.8125, 0.0158, 0.677], ["O", 0.6262, 0.2105, 0.7314], ["O", 0.6596, 0.8243, 0.6451], ["O", 0.6073, 0.0179, 0.9146], ["O", 0.0071, 0.978, 0.6457], ["Al", 0.7313, 0.6682, 0.8895], ["Al", 0.9811, 0.2934, 0.7513], ["O", 0.498, 0.0211, 0.6449], ["Al", 0.0048, 0.8114, 0.6578], ["O", 0.3595, 0.6568, 0.6469], ["Al", 0.2758, 0.1282, 0.8936], ["O", 0.5223, 0.5817, 0.7701], ["O", 0.1615, 0.8222, 0.6433], ["Ca", 0.0436, 0.7652, 0.9067], ["O", 0.3487, 0.6097, 0.8702], ["O", 0.3102, 0.8064, 0.9082], ["O", 0.8049, 0.3226, 0.9214], ["O", 0.3553, 0.2972, 0.869], ["O", 0.4011, 0.0812, 0.9153], ["O", 0.1496, 0.3421, 0.9632], ["Al", 0.1789, 0.1748, 0.6698], ["O", 0.8416, 0.661, 0.6418], ["Al", 0.5513, 0.1106, 0.8297], ["Al", 0.5768, 0.8139, 0.7242], ["Ca", 0.8518, 0.4108, 0.875], ["O", 0.8161, 0.7394, 0.8019], ["O", 0.141, 0.3701, 0.7306]]}, "structure_after_r2scan": {"lattice_angstrom": [[9.228, 5.328, 0.0], [-9.228, 5.328, 0.0], [0.0, 0.0, 45.055]], "sites_fractional": [["Si", 0.0045, 0.4987, 0.6079], ["Si", 0.1709, 0.8299, 0.6074], ["Si", 0.0015, 0.9948, 0.6083], ["Si", 0.1625, 0.324, 0.6101], ["Si", 0.3392, 0.6625, 0.6101], ["Si", 0.329, 0.1604, 0.6099], ["Si", 0.5015, 0.4962, 0.6076], ["Si", 0.665, 0.8307, 0.6089], ["Si", 0.4999, 0.0028, 0.6099], ["Si", 0.671, 0.334, 0.6061], ["Si", 0.8338, 0.6621, 0.6051], ["Si", 0.8329, 0.1687, 0.6085], ["C", 0.1724, 0.6638, 0.595], ["C", 0.3333, 0.9988, 0.5944], ["C", 0.1651, 0.1621, 0.5946], ["C", 0.3321, 0.4933, 0.5958], ["C", 0.5005, 0.8331, 0.5953], ["C", 0.4993, 0.3288, 0.5952], ["C", 0.6666, 0.665, 0.5938], ["C", 0.8342, 0.999, 0.5964], ["C", 0.6672, 0.1657, 0.594], ["C", 0.8376, 0.499, 0.5926], ["C", 0.0015, 0.8302, 0.5938], ["C", 0.0017, 0.3309, 0.5944], ["Si", 0.1683, 0.6661, 0.5527], ["Si", 0.3334, 0.0, 0.5527], ["Si", 0.1662, 0.1658, 0.5527], ["Si", 0.3325, 0.4985, 0.553], ["Si", 0.4996, 0.8333, 0.5531], ["Si", 0.4992, 0.3319, 0.5526], ["Si", 0.6662, 0.6665, 0.552], ["Si", 0.8334, 0.0001, 0.553], ["Si", 0.6665, 0.1662, 0.5523], ["Si", 0.8344, 0.4997, 0.5515], ["Si", 0.0006, 0.8333, 0.5519], ["Si", 0.0005, 0.3328, 0.5526], ["C", 0.1667, 0.5, 0.5385], ["C", 0.3333, 0.8333, 0.5385], ["C", 0.1667, 1.0, 0.5385], ["C", 0.3333, 0.3333, 0.5385], ["C", 0.5, 0.6667, 0.5385], ["C", 0.5, 0.1667, 0.5385], ["C", 0.6667, 0.5, 0.5385], ["C", 0.8333, 0.8333, 0.5385], ["C", 0.6667, 1.0, 0.5385], ["C", 0.8333, 0.3333, 0.5385], ["C", 0.0, 0.6667, 0.5385], ["C", 0.0, 0.1667, 0.5385], ["Si", 0.1667, 0.5, 0.4965], ["Si", 0.3333, 0.8333, 0.4965], ["Si", 0.1667, 1.0, 0.4965], ["Si", 0.3333, 0.3333, 0.4965], ["Si", 0.5, 0.6667, 0.4965], ["Si", 0.5, 0.1667, 0.4965], ["Si", 0.6667, 0.5, 0.4965], ["Si", 0.8333, 0.8333, 0.4965], ["Si", 0.6667, 1.0, 0.4965], ["Si", 0.8333, 0.3333, 0.4965], ["Si", 0.0, 0.6667, 0.4965], ["Si", 0.0, 0.1667, 0.4965], ["C", 0.1667, 0.6667, 0.4825], ["C", 0.3333, 0.0, 0.4825], ["C", 0.1667, 0.1667, 0.4825], ["C", 0.3333, 0.5, 0.4825], ["C", 0.5, 0.8333, 0.4825], ["C", 0.5, 0.3333, 0.4825], ["C", 0.6667, 0.6667, 0.4825], ["C", 0.8333, 0.0, 0.4825], ["C", 0.6667, 0.1667, 0.4825], ["C", 0.8333, 0.5, 0.4825], ["C", 0.0, 0.8333, 0.4825], ["C", 0.0, 0.3333, 0.4825], ["Si", 0.1667, 0.6667, 0.4406], ["Si", 0.3333, 0.0, 0.4406], ["Si", 0.1667, 0.1667, 0.4406], ["Si", 0.3333, 0.5, 0.4406], ["Si", 0.5, 0.8333, 0.4406], ["Si", 0.5, 0.3333, 0.4406], ["Si", 0.6667, 0.6667, 0.4406], ["Si", 0.8333, 0.0, 0.4406], ["Si", 0.6667, 0.1667, 0.4406], ["Si", 0.8333, 0.5, 0.4406], ["Si", 0.0, 0.8333, 0.4406], ["Si", 0.0, 0.3333, 0.4406], ["C", 1.0, 0.5, 0.4267], ["C", 0.1667, 0.8333, 0.4267], ["C", 0.0, 0.0, 0.4267], ["C", 0.1667, 0.3333, 0.4267], ["C", 0.3333, 0.6667, 0.4267], ["C", 0.3333, 0.1667, 0.4267], ["C", 0.5, 0.5, 0.4267], ["C", 0.6667, 0.8333, 0.4267], ["C", 0.5, 1.0, 0.4267], ["C", 0.6667, 0.3333, 0.4267], ["C", 0.8333, 0.6667, 0.4267], ["C", 0.8333, 0.1667, 0.4267], ["Si", 1.0, 0.5, 0.3847], ["Si", 0.1667, 0.8333, 0.3847], ["Si", 0.0, 0.0, 0.3847], ["Si", 0.1667, 0.3333, 0.3847], ["Si", 0.3333, 0.6667, 0.3847], ["Si", 0.3333, 0.1667, 0.3847], ["Si", 0.5, 0.5, 0.3847], ["Si", 0.6667, 0.8333, 0.3847], ["Si", 0.5, 1.0, 0.3847], ["Si", 0.6667, 0.3333, 0.3847], ["Si", 0.8333, 0.6667, 0.3847], ["Si", 0.8333, 0.1667, 0.3847], ["C", 0.1667, 0.6667, 0.3707], ["C", 0.3333, 0.0, 0.3707], ["C", 0.1667, 0.1667, 0.3707], ["C", 0.3333, 0.5, 0.3707], ["C", 0.5, 0.8333, 0.3707], ["C", 0.5, 0.3333, 0.3707], ["C", 0.6667, 0.6667, 0.3707], ["C", 0.8333, 0.0, 0.3707], ["C", 0.6667, 0.1667, 0.3707], ["C", 0.8333, 0.5, 0.3707], ["C", 0.0, 0.8333, 0.3707], ["C", 0.0, 0.3333, 0.3707], ["H", 0.1667, 0.6667, 0.347], ["H", 0.3333, 0.0, 0.347], ["H", 0.1667, 0.1667, 0.347], ["H", 0.3333, 0.5, 0.347], ["H", 0.5, 0.8333, 0.347], ["H", 0.5, 0.3333, 0.347], ["H", 0.6667, 0.6667, 0.347], ["H", 0.8333, 0.0, 0.347], ["H", 0.6667, 0.1667, 0.347], ["H", 0.8333, 0.5, 0.347], ["H", 0.0, 0.8333, 0.347], ["H", 0.0, 0.3333, 0.347], ["Si", 0.9951, 0.5012, 0.9999], ["Si", 0.1689, 0.8375, 0.9979], ["Si", 0.0015, 0.002, 0.9987], ["Si", 0.1603, 0.3347, 0.0009], ["Si", 0.3376, 0.6692, 0.9979], ["Si", 0.3319, 0.1772, 1.0], ["Si", 0.4999, 0.502, 0.0018], ["Si", 0.6662, 0.8383, 0.9988], ["Si", 0.4984, 0.0046, 0.0018], ["Si", 0.663, 0.3331, 0.0012], ["Si", 0.8319, 0.6641, 0.9988], ["Si", 0.8312, 0.1691, 0.0008], ["C", 0.1674, 0.6681, 0.0116], ["C", 0.3314, 0.0054, 0.0133], ["C", 0.1629, 0.1691, 0.0144], ["C", 0.3309, 0.501, 0.014], ["C", 0.4997, 0.8368, 0.0136], ["C", 0.501, 0.337, 0.0151], ["C", 0.6677, 0.6716, 0.0131], ["C", 0.8332, 0.0022, 0.0128], ["C", 0.6654, 0.168, 0.0148], ["C", 0.8306, 0.4996, 0.0146], ["C", 0.9998, 0.8332, 0.0123], ["C", 0.9964, 0.3358, 0.0142], ["Si", 0.167, 0.6668, 0.0548], ["Si", 0.3323, 0.0009, 0.0555], ["Si", 0.1659, 0.1668, 0.0558], ["Si", 0.3325, 0.5001, 0.0558], ["Si", 0.4998, 0.8335, 0.0556], ["Si", 0.5002, 0.3339, 0.0563], ["Si", 0.6674, 0.668, 0.0554], ["Si", 0.8331, 1.0, 0.0553], ["Si", 0.6665, 0.1669, 0.0563], ["Si", 0.8328, 0.4999, 0.056], ["Si", 0.0002, 0.8331, 0.0549], ["Si", 0.9994, 0.3336, 0.056], ["C", 0.1667, 0.5, 0.0697], ["C", 0.3333, 0.8333, 0.0697], ["C", 0.1667, 1.0, 0.0697], ["C", 0.3333, 0.3333, 0.0697], ["C", 0.5, 0.6667, 0.0697], ["C", 0.5, 0.1667, 0.0697], ["C", 0.6667, 0.5, 0.0697], ["C", 0.8333, 0.8333, 0.0697], ["C", 0.6667, 1.0, 0.0697], ["C", 0.8333, 0.3333, 0.0697], ["C", 0.0, 0.6667, 0.0697], ["C", 0.0, 0.1667, 0.0697], ["Si", 0.1667, 0.5, 0.1118], ["Si", 0.3333, 0.8333, 0.1118], ["Si", 0.1667, 1.0, 0.1118], ["Si", 0.3333, 0.3333, 0.1118], ["Si", 0.5, 0.6667, 0.1118], ["Si", 0.5, 0.1667, 0.1118], ["Si", 0.6667, 0.5, 0.1118], ["Si", 0.8333, 0.8333, 0.1118], ["Si", 0.6667, 1.0, 0.1118], ["Si", 0.8333, 0.3333, 0.1118], ["Si", 0.0, 0.6667, 0.1118], ["Si", 0.0, 0.1667, 0.1118], ["C", 0.1667, 0.6667, 0.1258], ["C", 0.3333, 0.0, 0.1258], ["C", 0.1667, 0.1667, 0.1258], ["C", 0.3333, 0.5, 0.1258], ["C", 0.5, 0.8333, 0.1258], ["C", 0.5, 0.3333, 0.1258], ["C", 0.6667, 0.6667, 0.1258], ["C", 0.8333, 0.0, 0.1258], ["C", 0.6667, 0.1667, 0.1258], ["C", 0.8333, 0.5, 0.1258], ["C", 0.0, 0.8333, 0.1258], ["C", 0.0, 0.3333, 0.1258], ["Si", 0.1667, 0.6667, 0.1677], ["Si", 0.3333, 0.0, 0.1677], ["Si", 0.1667, 0.1667, 0.1677], ["Si", 0.3333, 0.5, 0.1677], ["Si", 0.5, 0.8333, 0.1677], ["Si", 0.5, 0.3333, 0.1677], ["Si", 0.6667, 0.6667, 0.1677], ["Si", 0.8333, 0.0, 0.1677], ["Si", 0.6667, 0.1667, 0.1677], ["Si", 0.8333, 0.5, 0.1677], ["Si", 0.0, 0.8333, 0.1677], ["Si", 0.0, 0.3333, 0.1677], ["C", 1.0, 0.5, 0.1815], ["C", 0.1667, 0.8333, 0.1815], ["C", 0.0, 0.0, 0.1815], ["C", 0.1667, 0.3333, 0.1815], ["C", 0.3333, 0.6667, 0.1815], ["C", 0.3333, 0.1667, 0.1815], ["C", 0.5, 0.5, 0.1815], ["C", 0.6667, 0.8333, 0.1815], ["C", 0.5, 1.0, 0.1815], ["C", 0.6667, 0.3333, 0.1815], ["C", 0.8333, 0.6667, 0.1815], ["C", 0.8333, 0.1667, 0.1815], ["Si", 1.0, 0.5, 0.2235], ["Si", 0.1667, 0.8333, 0.2235], ["Si", 0.0, 0.0, 0.2235], ["Si", 0.1667, 0.3333, 0.2235], ["Si", 0.3333, 0.6667, 0.2235], ["Si", 0.3333, 0.1667, 0.2235], ["Si", 0.5, 0.5, 0.2235], ["Si", 0.6667, 0.8333, 0.2235], ["Si", 0.5, 1.0, 0.2235], ["Si", 0.6667, 0.3333, 0.2235], ["Si", 0.8333, 0.6667, 0.2235], ["Si", 0.8333, 0.1667, 0.2235], ["C", 0.1667, 0.6667, 0.2375], ["C", 0.3333, 0.0, 0.2375], ["C", 0.1667, 0.1667, 0.2375], ["C", 0.3333, 0.5, 0.2375], ["C", 0.5, 0.8333, 0.2375], ["C", 0.5, 0.3333, 0.2375], ["C", 0.6667, 0.6667, 0.2375], ["C", 0.8333, 0.0, 0.2375], ["C", 0.6667, 0.1667, 0.2375], ["C", 0.8333, 0.5, 0.2375], ["C", 0.0, 0.8333, 0.2375], ["C", 0.0, 0.3333, 0.2375], ["H", 0.1667, 0.6667, 0.2613], ["H", 0.3333, 0.0, 0.2613], ["H", 0.1667, 0.1667, 0.2613], ["H", 0.3333, 0.5, 0.2613], ["H", 0.5, 0.8333, 0.2613], ["H", 0.5, 0.3333, 0.2613], ["H", 0.6667, 0.6667, 0.2613], ["H", 0.8333, 0.0, 0.2613], ["H", 0.6667, 0.1667, 0.2613], ["H", 0.8333, 0.5, 0.2613], ["H", 0.0, 0.8333, 0.2613], ["H", 0.0, 0.3333, 0.2613], ["Al", 0.8606, 0.3181, 0.7985], ["Al", 0.4292, 0.7424, 0.8414], ["Al", 0.6194, 0.6352, 0.8032], ["O", 0.336, 0.2138, 0.9653], ["O", 0.0078, 0.0039, 0.9633], ["Al", 0.1177, 0.8376, 0.7233], ["Ca", 0.341, 0.8381, 0.7778], ["O", 0.8851, 0.0665, 0.9164], ["Al", 0.9339, 0.9955, 0.7357], ["O", 0.2895, 0.005, 0.8647], ["O", 0.5643, 0.7284, 0.8254], ["O", 0.9804, 0.2501, 0.7913], ["O", 0.0768, 0.1188, 0.7593], ["O", 0.2573, 0.3078, 0.8075], ["Ca", 0.9363, 0.6365, 0.7751], ["O", 0.826, 0.6345, 0.9634], ["O", 0.4472, 0.6593, 0.7013], ["O", 0.678, 0.6452, 0.6871], ["O", 0.3055, 0.2869, 0.696], ["O", 0.8426, 0.111, 0.7366], ["O", 0.0808, 0.7901, 0.8222], ["Al", 0.5067, 0.6533, 0.9432], ["O", 0.6477, 0.3923, 0.6935], ["O", 0.4951, 0.9341, 0.853], ["O", 0.505, 0.022, 0.9648], ["O", 0.8286, 0.1862, 0.6451], ["O", 0.3092, 0.1567, 0.6459], ["O", 0.2696, 0.9547, 0.7033], ["O", 0.8031, 0.5609, 0.9079], ["Ca", 0.3687, 0.8466, 0.6766], ["O", 0.9432, 0.4822, 0.8191], ["Al", 0.8415, 0.3463, 0.6612], ["Al", 0.2062, 0.2387, 0.7309], ["O", 0.6965, 0.3612, 0.6426], ["Ca", 0.5175, 0.475, 0.7245], ["O", 0.3865, 0.4998, 0.9196], ["Al", 0.101, 0.6378, 0.8326], ["Al", 0.822, 0.7142, 0.7173], ["O", 0.1485, 0.7347, 0.7487], ["Al", 0.8046, 0.479, 0.9433], ["O", 0.6008, 0.9566, 0.7005], ["Al", 0.311, 0.3464, 0.9456], ["O", 0.2094, 0.222, 0.9176], ["O", 0.1473, 0.2987, 0.6468], ["Al", 0.7125, 0.9303, 0.9239], ["O", 0.548, 0.4387, 0.8135], ["Al", 0.765, 0.3829, 0.7246], ["O", 0.1919, 0.8464, 0.9615], ["O", 0.7551, 0.841, 0.7241], ["O", 0.0421, 0.0863, 0.7007], ["Al", 0.5166, 0.3591, 0.8492], ["O", 0.3792, 0.0349, 0.8081], ["O", 0.4907, 0.5031, 0.9654], ["Al", 0.9291, 0.8239, 0.8298], ["Al", 0.0401, 0.0656, 0.9269], ["Al", 0.0917, 0.1693, 0.798], ["O", 0.3672, 0.6786, 0.9619], ["Al", 0.2139, 0.6071, 0.8946], ["O", 0.546, 0.8949, 0.7542], ["Al", 0.6646, 0.1648, 0.9422], ["O", 0.6626, 0.3229, 0.9641], ["O", 0.7746, 0.5524, 0.7372], ["O", 0.8674, 0.7643, 0.8654], ["O", 0.5742, 0.5206, 0.8711], ["O", 0.9702, 0.4832, 0.9631], ["Al", 0.6537, 0.0625, 0.735], ["Al", 0.5315, 0.6626, 0.6662], ["Al", 0.3921, 0.468, 0.882], ["O", 0.9996, 0.4873, 0.6442], ["O", 0.6552, 0.8342, 0.9615], ["Al", 0.4265, 0.9716, 0.8861], ["O", 0.5237, 0.5086, 0.6446], ["Ca", 0.1561, 0.4583, 0.6862], ["O", 0.0662, 0.0154, 0.8211], ["O", 0.8909, 0.3716, 0.698], ["O", 0.0844, 0.6189, 0.871], ["Al", 0.35, 0.9248, 0.9405], ["O", 0.6463, 0.7449, 0.9115], ["O", 0.9746, 0.8507, 0.7416], ["O", 0.3647, 0.2907, 0.7521], ["O", 0.8788, 0.3793, 0.7593], ["O", 0.6983, 0.1733, 0.8081], ["O", 0.9761, 0.7475, 0.6939], ["Ca", 0.457, 0.1673, 0.6899], ["O", 0.0907, 0.4481, 0.9116], ["Al", 0.6806, 0.51, 0.6639], ["O", 0.5898, 0.2465, 0.8552], ["Al", 0.22, 0.9804, 0.8284], ["O", 0.8259, 0.1825, 0.9639], ["Al", 0.407, 0.3876, 0.7855], ["O", 0.0918, 0.9721, 0.903], ["O", 0.2754, 0.698, 0.8194], ["Al", 0.9811, 0.3432, 0.9408], ["Ca", 0.81, 0.0132, 0.6773], ["O", 0.6207, 0.2022, 0.7311], ["O", 0.6582, 0.8208, 0.6455], ["O", 0.6016, 0.0104, 0.915], ["O", 0.0075, 0.9773, 0.646], ["Al", 0.7251, 0.6586, 0.8893], ["Al", 0.976, 0.2836, 0.7514], ["O", 0.4963, 0.0179, 0.6452], ["Al", 0.0027, 0.8087, 0.6581], ["O", 0.3586, 0.6546, 0.6467], ["Al", 0.268, 0.1193, 0.8936], ["O", 0.5148, 0.5695, 0.7701], ["O", 0.159, 0.8195, 0.6436], ["Ca", 0.0395, 0.7576, 0.9045], ["O", 0.3452, 0.6021, 0.8703], ["O", 0.3048, 0.7993, 0.908], ["O", 0.8048, 0.3196, 0.9218], ["O", 0.3486, 0.2877, 0.8694], ["O", 0.394, 0.0734, 0.9149], ["O", 0.148, 0.3404, 0.9637], ["Al", 0.176, 0.1701, 0.6692], ["O", 0.8392, 0.6589, 0.6422], ["Al", 0.5442, 0.1002, 0.8293], ["Al", 0.5713, 0.8052, 0.7243], ["Ca", 0.8464, 0.4018, 0.8752], ["O", 0.8086, 0.7243, 0.8018], ["O", 0.1359, 0.3619, 0.7308]]}, "definitions": "The barrier for holes is the channel's valence edge less the insulator's, and that for electrons is the insulator's conduction edge less the channel's. By our own rule, the glass's valence edge passes over one filled level for every 20 anions, which in oxides usually puts it 0.2 to 0.7 eV under the highest, and with nitrogen can put it further. Its conduction edge passes over up to as many empty levels that are spread over fewer than ten atoms.", "run_times": ["r²SCAN and HSE06 on the channel's crystal (8 atoms): 8 s on 16 vCPUs (Intel Xeon).", "melt, quench and vibrations of the glass with PET-MAD, 6 runs (120 atoms): 2,624 to 3,227 s each on 4 vCPUs (AMD EPYC).", "r²SCAN relaxation of the glass in the DFT code, 6 runs (120 atoms): 98 to 275 s each on 16 vCPUs (AMD EPYC).", "levels of the glass in the DFT code, once with HSE06 and twice with dielectric-dependent PBE0, 6 runs (120 atoms): 168 to 495 s each on 16 vCPUs (AMD EPYC, Intel Xeon).", "melt and quench of the insulator on the channel with PET-MAD, 10 runs (288 atoms): 1,172 to 2,865 s each on 16 vCPUs (AMD EPYC).", "r²SCAN relaxation of the stack in the DFT code, 10 runs (384 atoms): 182 to 597 s each on 16 vCPUs (Intel Xeon)."]}